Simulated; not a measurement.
{"formula": "In2BP3O12", "space_group": "P6_3/m", "property": "an insulator's band gap by Slater's half-occupation idea, a semilocal stand-in for GW", "method": {"name": "the DFT-1/2 method, starting from the crystal as relaxed in r²SCAN", "program": "VASP 6.6.1; Quantum ESPRESSO 7.5 for the free atoms' tabulated potentials", "run_in": "PBEsol-1/2", "in_general": "Ferreira, Marques and Teles's method (2008) adds to PBEsol the change in an atom's potential on losing half an electron, cut off to give the widest gap. It is self-consistent, without spin–orbit coupling. Against Tran and Blaha's measured gaps (2017), ours average 0.3 eV too wide for 32 semiconductors (at worst 1.0), and too narrow for five wide-gap oxides (0.5), seven wide-gap halides (1.0), and copper(I) oxide and halides (0.9). Quantum ESPRESSO's atomic code gives that change in the potential, and VASP the levels. Our own scripts trim the change, add it to the PAW data, choose the shells and radii, and find the band edges.", "caveats": ["Its base functional and its rule for d shells were kept here partly because the alternatives overshot measured gaps further, and this crystal may have been among those compared."]}, "values": {"band_gap_in_PBEsol-1/2_in_eV": 6.36, "excess_of_the_least_direct_gap_over_the_band_gap_in_PBEsol-1/2_in_eV": 0}, "structure": {"cell": {"a": 8.205, "c": 7.8}, "sites": [["In", "4f", "1/3", "2/3", 0.0447], ["B", "2a", 0, 0, 0.25], ["P", "6h", 0.3501, 0.0417, 0.25], ["O", "6h", 0.0612, 0.1878, 0.25], ["O", "6h", 0.1244, 0.5131, 0.25], ["O", "12i", 0.1542, 0.735, 0.5866]], "relaxed_in": "r²SCAN", "starting_structure": "a measured one from the Crystallography Open Database"}, "notes_on_the_results": {"notes": ["Band gap in PBEsol-1/2, by VASP, on the structure that r²SCAN gave: 6.36 eV, direct, at Γ.", "In plain PBEsol, the valence top's projection on the atoms' orbitals is 97% O p. Half an electron was taken from O 2p.", "The radius was scanned on a coarser k-mesh, where plain PBEsol gives a gap of 4.10 eV. With O 2p's potential cut off at 1.24, 1.45 and 1.70 Å, the gap is 6.21, 6.34 and 5.86 eV, so 1.38 Å was taken, at the peak of a curve through those.", "With the correction, the projection is 96% O p at the valence top, and 53% In s, 24% O s, 11% P s and 10% O p at the conduction bottom.", "Band gap in r²SCAN itself, by our DFT code in the ground state: 4.86 eV, direct, at Γ."]}, "run_times": {"this_calculation": ["VASP, PBEsol-1/2 ground state and band-edge search, with the coarser runs that choose the correction (36 atoms, 3×3×3 k-mesh): 22 min on 16 vCPUs (AMD EPYC)."]}}